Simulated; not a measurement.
{"formula": "Ba3Ti2MoO9", "space_group": "C2/m", "property": "magnetic ground state among collinear orders", "method": {"name": "r²SCAN+U (U = 1.4 eV on Ti and 2.7 eV on Mo)", "program": "dft", "known_error": "On oxides and halides with a U in our tests, it told rightly whether a magnet has a net moment or is an antiferromagnet in 158 of 184, missed measured ordered moments by 0.3 μB on average, and gave an order to 10 of 11 that really have none. Its competing phases and elements may have used one too. Put on one zero, their energies agreed within 0.13 meV per atom in nine of ten, but about one magnetic run in fifty ended in another state."}, "notes": ["The moments are spins alone, and a site's is that within a sphere whose radius is about 0.4 of its atom's shortest bond. That holds only a third to three quarters of a 4d or 5d ion's spin.", "The gap in r²SCAN+U may be too narrow, but a U on Mo or W can also open a gap in a crystal that is really a metal.", "With a U, an order of the d orbitals can distort a crystal far more than it really does."], "caution": "Some of these results are doubtful; see the notes after them.", "values": {"magnetic_order": "antiferromagnetic", "kind_of_order_is_decided_in_this_method": true, "net_moment_μB_per_formula_unit": 0.0, "site_moments_μB": {"Mo": [1.04, -1.04]}, "list_of_orders_from_another_structure_or_filling": [{"order": "spins opposed in 2/3 of the Mo–Mo pairs at 5.68 Å and none at 7.00 Å", "energy_meV_per_magnetic_atom": -27}, {"order": "the ground state's order (spins opposed in 2/3 of the Mo–Mo pairs at 5.68 Å and all at 7.00 Å)", "energy_meV_per_magnetic_atom": -27}, {"order": "spins opposed in none of the Mo–Mo pairs at 5.68 Å and all at 7.00 Å", "energy_meV_per_magnetic_atom": -2.6}, {"order": "parallel spins", "energy_meV_per_magnetic_atom": 0}]}, "structure": {"cell": {"a": 9.897, "b": 5.672, "c": 6.98, "beta": 90.66}, "sites": [["Ba", "2a", 0, 0, 0], ["Ba", "4i", 0.3334, 0, 0.6683], ["Ti", "4i", 0.3314, 0, 0.1642], ["Mo", "2c", 0, 0, 0.5], ["O", "2b", 0, 0.5, 0], ["O", "4e", 0.25, 0.25, 0], ["O", "4i", 0.1735, 0, 0.3262], ["O", "8j", 0.0825, 0.2515, 0.6687]], "relaxed_in": "r²SCAN+U (U = 1.4 eV on Ti and 2.7 eV on Mo)", "starting_structure": "a calculated one from the Alexandria database"}, "ground_state": {"method": "r²SCAN+U", "program": "dft", "energy_above_hull_meV_per_atom": 4}, "notes_on_the_results": {"notes": ["By their coarse meshes of k-points, the list's energies can be several meV off.", "The runs in the list of orders had another structure, spin state or filling of the orbitals than the ground state, so their energies don't measure the coupling of its spins.", "The crystal's relaxation began in space group P-3m1 with 15 atoms in the primitive cell, and didn't keep that symmetry.", "Spins are parallel out to 5.67 Å, and opposed in all of the Mo–Mo pairs at 5.70 Å and in all at 6.98 Å.", "This is the lowest state found from seven collinear starts. The list's distances and energies, per Mo, are from rougher runs with fewer k-points, on the structure to which parallel spins first relaxed. With the two compared states relaxed and with the full k-points, this state lies 45 meV per Mo below parallel spins. The order that is lowest in the list has no final run to set against this one, so the pattern of the opposed spins is in doubt. The list leaves out further states, from −5.3 up. In the list, the state at 0 is a metal.", "Parallel spins gain 25 meV per Mo by a distortion that changes the crystal's symmetry, to which an opposed order led, and the comparison allows for that.", "The electrons with a U may settle in several states, and this is the lowest that a search found in this cell. The orbitals with a U have less symmetry than the starting structure, and the atoms were free to follow. A run that starts from free atoms' orbitals, with high parallel spins, ends instead in a metal. That lies 5 meV per atom above the lowest state that a search of the orbitals finds, with both on a starting guess that a learned potential had relaxed and DFT hadn't."]}}